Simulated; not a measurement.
{"series": "A free film of tetragonal (P4₂/nmc) ZrO2 with (110) faces, at its crystal's own lattice, bare", "what_changes": "the thickness", "about": "These values are gathered from the members' own records, and the series may have further members that aren't given here. A pair of members is compared in the methods that have both. The methods disagree on it if two put it in opposite orders, each by more than any stated margin, and it's otherwise too close to tell if one is within that margin. Signs are counted likewise. A percentage is null where the mean size is within the margin. Agreement between methods doesn't show that they're right.", "quantities": [{"quantity": "the mean surface energy of its two faces, in J/m²", "methods_and_checks": ["Single points, in VASP unless another code is named, on r²SCAN+rVV10 structures that the learned potential PET-MAD searched, at 0 K with static nuclei. One-shot HSE06 is HSE06's energy and levels on r²SCAN+rVV10's orbitals, without self-consistency. r²SCAN+rVV10's bare surface energies, as means over Wulff shapes, against 17 measured on oxides, nearly all by calorimetry on powders: 28% off on average (our mark is 25%), and 7 are too large in size; the changes between them are 79% off (mark 50%), and 37 of 49 go the right way. This missed our marks. The measurements disagree too: monoclinic ZrO2 has 3.45 J/m² by its heat of solution (Radha et al., 2009), and 1.93 by that of adsorbing water (Drazin and Castro, 2015). r²SCAN+rVV10's shifts of the outer atoms, against 18 from diffraction on TiO2, Al2O3, MgO and ZnO: 64% off on average (our mark is 40%), and 12 are too large in size; 16 of 18 have the right sign. This missed our marks. A search with twice the effort, from another seed, found a lower form, by over 0.02 J/m², in 0 of 40 bare films that keep their phase. The largest gain was 0.00 J/m², or 0% of their mean surface energy. The records give the forms so found, but a film with no such start may have missed as much."], "members": [{"member": "2 layers", "note": "It keeps its phase only while its symmetry is held.", "r²SCAN+rVV10": 2.923, "r²SCAN": 2.694, "PBEsol": 2.551, "LDA": 2.834, "one-shot HSE06": 2.618, "HSE06": 2.615}, {"member": "3 layers", "note": "It has left its phase, as it was cut."}, {"member": "4 layers", "note": "It keeps its phase only while its symmetry is held.", "r²SCAN+rVV10": 2.355, "r²SCAN": 2.098, "PBEsol": 2.031, "LDA": 2.349, "one-shot HSE06": 2.006, "HSE06": 2.005}, {"member": "5 layers", "note": "It keeps its phase only while its symmetry is held.", "r²SCAN+rVV10": 2.219, "r²SCAN": 1.959, "PBEsol": 1.902, "LDA": 2.224, "one-shot HSE06": 1.87, "HSE06": 1.87}, {"member": "6 layers", "note": "A film that we count as having left this phase is 0.54 J/m² lower in r²SCAN+rVV10. Any faces with which it leaves its phase are passed over, so its faces needn't be those that it has at other thicknesses.", "r²SCAN+rVV10": 2.137, "r²SCAN": 1.874, "PBEsol": 1.825, "LDA": 2.152, "one-shot HSE06": 1.785, "HSE06": 1.784}, {"member": "7 layers", "note": "A film that we count as having left this phase is 0.51 J/m² lower in r²SCAN+rVV10. Any faces with which it leaves its phase are passed over, so its faces needn't be those that it has at other thicknesses.", "r²SCAN+rVV10": 2.078, "r²SCAN": 1.814, "PBEsol": 1.772, "LDA": 2.105, "one-shot HSE06": 1.728, "HSE06": 1.728}, {"member": "8 layers", "note": "A film that we count as having left this phase is 0.48 J/m² lower in r²SCAN+rVV10. Any faces with which it leaves its phase are passed over, so its faces needn't be those that it has at other thicknesses.", "r²SCAN+rVV10": 2.04, "r²SCAN": 1.773, "PBEsol": 1.739, "LDA": 2.081, "one-shot HSE06": 1.691, "HSE06": 1.691}, {"member": "12 layers", "note": "A film that we count as having left this phase is 0.57 J/m² lower in r²SCAN+rVV10. Any faces with which it leaves its phase are passed over, so its faces needn't be those that it has at other thicknesses.", "r²SCAN+rVV10": 1.976, "r²SCAN": 1.696, "PBEsol": 1.669, "LDA": 2.037, "one-shot HSE06": 1.596}], "agreement": {"margin": 0.02, "all methods": {"on_each_member's_sign": {"agree": 7, "disagree": 0}, "on_each_pair's_order": {"agree": 21, "disagree": 0}}, "r²SCAN against r²SCAN+rVV10": {"on_each_member's_sign": {"agree": 7, "disagree": 0}, "on_each_pair's_order": {"agree": 21, "disagree": 0}, "mean_difference": -0.26, "mean_absolute_difference_as_percent_of_the_mean_size": 11.6, "mean_absolute_difference_in_changes_between_members_as_percent_of_their_mean_size": 4.9}, "PBEsol against r²SCAN+rVV10": {"on_each_member's_sign": {"agree": 7, "disagree": 0}, "on_each_pair's_order": {"agree": 21, "disagree": 0}, "mean_difference": -0.32, "mean_absolute_difference_as_percent_of_the_mean_size": 14.2, "mean_absolute_difference_in_changes_between_members_as_percent_of_their_mean_size": 7.2}, "LDA against r²SCAN+rVV10": {"on_each_member's_sign": {"agree": 7, "disagree": 0}, "on_each_pair's_order": {"agree": 21, "disagree": 0}, "mean_difference": 0.00771, "mean_absolute_difference_as_percent_of_the_mean_size": 1.6, "mean_absolute_difference_in_changes_between_members_as_percent_of_their_mean_size": 15.7}, "one-shot HSE06 against r²SCAN+rVV10": {"on_each_member's_sign": {"agree": 7, "disagree": 0}, "on_each_pair's_order": {"agree": 21, "disagree": 0}, "mean_difference": -0.348, "mean_absolute_difference_as_percent_of_the_mean_size": 15.5, "mean_absolute_difference_in_changes_between_members_as_percent_of_their_mean_size": 6.4}, "HSE06 against r²SCAN+rVV10": {"on_each_member's_sign": {"agree": 6, "disagree": 0}, "on_each_pair's_order": {"agree": 15, "disagree": 0}, "mean_difference": -0.343, "mean_absolute_difference_as_percent_of_the_mean_size": 15.0, "mean_absolute_difference_in_changes_between_members_as_percent_of_their_mean_size": 4.3}}}, {"quantity": "the film's energy over the compound's usual crystal, in meV per cation", "methods_and_checks": ["Single points, in VASP unless another code is named, on r²SCAN+rVV10 structures that the learned potential PET-MAD searched, at 0 K with static nuclei. One-shot HSE06 is HSE06's energy and levels on r²SCAN+rVV10's orbitals, without self-consistency. r²SCAN+rVV10's bare surface energies, as means over Wulff shapes, against 17 measured on oxides, nearly all by calorimetry on powders: 28% off on average (our mark is 25%), and 7 are too large in size; the changes between them are 79% off (mark 50%), and 37 of 49 go the right way. This missed our marks. The measurements disagree too: monoclinic ZrO2 has 3.45 J/m² by its heat of solution (Radha et al., 2009), and 1.93 by that of adsorbing water (Drazin and Castro, 2015). r²SCAN+rVV10's shifts of the outer atoms, against 18 from diffraction on TiO2, Al2O3, MgO and ZnO: 64% off on average (our mark is 40%), and 12 are too large in size; 16 of 18 have the right sign. This missed our marks. A search with twice the effort, from another seed, found a lower form, by over 0.02 J/m², in 0 of 40 bare films that keep their phase. The largest gain was 0.00 J/m², or 0% of their mean surface energy. The records give the forms so found, but a film with no such start may have missed as much."], "members": [{"member": "2 layers", "note": "It keeps its phase only while its symmetry is held.", "r²SCAN+rVV10": 2473.9, "r²SCAN": 2303.8, "PBEsol": 2184.5, "LDA": 2394.4, "one-shot HSE06": 2258.1, "HSE06": 2254.0}, {"member": "3 layers", "note": "It has left its phase, as it was cut.", "r²SCAN+rVV10": 950.8, "r²SCAN": 821.9, "PBEsol": 800.2, "LDA": 957.1, "one-shot HSE06": 754.5, "HSE06": 755.6}, {"member": "4 layers", "note": "It keeps its phase only while its symmetry is held.", "r²SCAN+rVV10": 1033.0, "r²SCAN": 945.9, "PBEsol": 917.0, "LDA": 1024.3, "one-shot HSE06": 924.7, "HSE06": 923.2}, {"member": "5 layers", "note": "It keeps its phase only while its symmetry is held.", "r²SCAN+rVV10": 793.6, "r²SCAN": 726.6, "PBEsol": 706.6, "LDA": 789.1, "one-shot HSE06": 714.2, "HSE06": 712.9}, {"member": "6 layers", "note": "A film that we count as having left this phase is 0.54 J/m² lower in r²SCAN+rVV10. Any faces with which it leaves its phase are passed over, so its faces needn't be those that it has at other thicknesses.", "r²SCAN+rVV10": 649.0, "r²SCAN": 595.5, "PBEsol": 580.8, "LDA": 647.0, "one-shot HSE06": 587.8, "HSE06": 586.4}, {"member": "7 layers", "note": "A film that we count as having left this phase is 0.51 J/m² lower in r²SCAN+rVV10. Any faces with which it leaves its phase are passed over, so its faces needn't be those that it has at other thicknesses.", "r²SCAN+rVV10": 551.1, "r²SCAN": 507.6, "PBEsol": 496.5, "LDA": 551.2, "one-shot HSE06": 504.3, "HSE06": 502.9}, {"member": "8 layers", "note": "A film that we count as having left this phase is 0.48 J/m² lower in r²SCAN+rVV10. Any faces with which it leaves its phase are passed over, so its faces needn't be those that it has at other thicknesses.", "r²SCAN+rVV10": 482.0, "r²SCAN": 445.8, "PBEsol": 437.7, "LDA": 484.2, "one-shot HSE06": 445.7, "HSE06": 444.4}, {"member": "12 layers", "note": "A film that we count as having left this phase is 0.57 J/m² lower in r²SCAN+rVV10. Any faces with which it leaves its phase are passed over, so its faces needn't be those that it has at other thicknesses.", "r²SCAN+rVV10": 332.8, "r²SCAN": 313.1, "PBEsol": 308.2, "LDA": 335.0, "one-shot HSE06": 316.3}], "agreement": {"margin": 3.0, "all methods": {"on_each_member's_sign": {"agree": 8, "disagree": 0}, "on_each_pair's_order": {"agree": 28, "disagree": 0}}, "r²SCAN against r²SCAN+rVV10": {"on_each_member's_sign": {"agree": 8, "disagree": 0}, "on_each_pair's_order": {"agree": 28, "disagree": 0}, "mean_difference": -75.7, "mean_absolute_difference_as_percent_of_the_mean_size": 8.3, "mean_absolute_difference_in_changes_between_members_as_percent_of_their_mean_size": 8.7}, "PBEsol against r²SCAN+rVV10": {"on_each_member's_sign": {"agree": 8, "disagree": 0}, "on_each_pair's_order": {"agree": 28, "disagree": 0}, "mean_difference": -104.0, "mean_absolute_difference_as_percent_of_the_mean_size": 11.5, "mean_absolute_difference_in_changes_between_members_as_percent_of_their_mean_size": 13.6}, "LDA against r²SCAN+rVV10": {"on_each_member's_sign": {"agree": 8, "disagree": 0}, "on_each_pair's_order": {"agree": 28, "disagree": 0}, "mean_difference": -10.5, "mean_absolute_difference_as_percent_of_the_mean_size": 1.5, "mean_absolute_difference_in_changes_between_members_as_percent_of_their_mean_size": 3.5}, "one-shot HSE06 against r²SCAN+rVV10": {"on_each_member's_sign": {"agree": 8, "disagree": 0}, "on_each_pair's_order": {"agree": 28, "disagree": 0}, "mean_difference": -95.1, "mean_absolute_difference_as_percent_of_the_mean_size": 10.5, "mean_absolute_difference_in_changes_between_members_as_percent_of_their_mean_size": 12.6}, "HSE06 against r²SCAN+rVV10": {"on_each_member's_sign": {"agree": 7, "disagree": 0}, "on_each_pair's_order": {"agree": 21, "disagree": 0}, "mean_difference": -108.0, "mean_absolute_difference_as_percent_of_the_mean_size": 10.9, "mean_absolute_difference_in_changes_between_members_as_percent_of_their_mean_size": 12.3}}}, {"quantity": "the film's gap, in eV", "methods_and_checks": ["Single points, in VASP unless another code is named, on r²SCAN+rVV10 structures that the learned potential PET-MAD searched, at 0 K with static nuclei. One-shot HSE06 is HSE06's energy and levels on r²SCAN+rVV10's orbitals, without self-consistency. The crystals' ionisation energies in HSE06, one-shot or self-consistent, against 9 from photoemission on oxides and GaN: 7% off on average (our mark is 10%), and 3 are too large in size; the changes between them are 71% off (mark 50%), and 24 of 27 go the right way. This missed our marks. A search with twice the effort, from another seed, found a lower form, by over 0.02 J/m², in 0 of 40 bare films that keep their phase. The largest gain was 0.00 J/m², or 0% of their mean surface energy. The records give the forms so found, but a film with no such start may have missed as much. One-shot gaps are wider than self-consistent ones by 10% in TiO2, 32% in CeO2, and within 5% of them in our other compounds that had both."], "members": [{"member": "2 layers", "note": "It keeps its phase only while its symmetry is held.", "r²SCAN+rVV10": 2.52, "one-shot HSE06": 3.54, "HSE06": 3.47}, {"member": "3 layers", "note": "It has left its phase, as it was cut.", "r²SCAN+rVV10": 4.17, "one-shot HSE06": 5.38, "HSE06": 5.26}, {"member": "4 layers", "note": "It keeps its phase only while its symmetry is held.", "r²SCAN+rVV10": 3.49, "one-shot HSE06": 4.7, "HSE06": 4.58}, {"member": "5 layers", "note": "It keeps its phase only while its symmetry is held.", "r²SCAN+rVV10": 3.56, "one-shot HSE06": 4.78, "HSE06": 4.65}, {"member": "6 layers", "note": "A film that we count as having left this phase is 0.54 J/m² lower in r²SCAN+rVV10. Any faces with which it leaves its phase are passed over, so its faces needn't be those that it has at other thicknesses.", "r²SCAN+rVV10": 3.62, "one-shot HSE06": 4.83, "HSE06": 4.71}, {"member": "7 layers", "note": "A film that we count as having left this phase is 0.51 J/m² lower in r²SCAN+rVV10. Any faces with which it leaves its phase are passed over, so its faces needn't be those that it has at other thicknesses.", "r²SCAN+rVV10": 3.65, "one-shot HSE06": 4.87, "HSE06": 4.74}, {"member": "8 layers", "note": "A film that we count as having left this phase is 0.48 J/m² lower in r²SCAN+rVV10. Any faces with which it leaves its phase are passed over, so its faces needn't be those that it has at other thicknesses.", "r²SCAN+rVV10": 3.68, "one-shot HSE06": 4.9, "HSE06": 4.77}, {"member": "12 layers", "note": "A film that we count as having left this phase is 0.57 J/m² lower in r²SCAN+rVV10. Any faces with which it leaves its phase are passed over, so its faces needn't be those that it has at other thicknesses.", "r²SCAN+rVV10": 3.9, "one-shot HSE06": 5.11}], "agreement": {"margin": 0.05, "all methods": {"on_each_member's_sign": {"agree": 8, "disagree": 0}, "on_each_pair's_order": {"agree": 25, "disagree": 0, "too_close_to_tell": 3}}, "one-shot HSE06 against r²SCAN+rVV10": {"on_each_member's_sign": {"agree": 8, "disagree": 0}, "on_each_pair's_order": {"agree": 25, "disagree": 0, "too_close_to_tell": 3}, "mean_difference": 1.19, "mean_absolute_difference_as_percent_of_the_mean_size": 33.3, "mean_absolute_difference_in_changes_between_members_as_percent_of_their_mean_size": 10.6}, "HSE06 against r²SCAN+rVV10": {"on_each_member's_sign": {"agree": 7, "disagree": 0}, "on_each_pair's_order": {"agree": 19, "disagree": 0, "too_close_to_tell": 2}, "mean_difference": 1.07, "mean_absolute_difference_as_percent_of_the_mean_size": 30.3, "mean_absolute_difference_in_changes_between_members_as_percent_of_their_mean_size": 7.7}}}, {"quantity": "the crystal's ionisation energy through the film's faces, as their mean, in eV", "methods_and_checks": ["Single points, in VASP unless another code is named, on r²SCAN+rVV10 structures that the learned potential PET-MAD searched, at 0 K with static nuclei. One-shot HSE06 is HSE06's energy and levels on r²SCAN+rVV10's orbitals, without self-consistency. The crystals' ionisation energies in HSE06, one-shot or self-consistent, against 9 from photoemission on oxides and GaN: 7% off on average (our mark is 10%), and 3 are too large in size; the changes between them are 71% off (mark 50%), and 24 of 27 go the right way. This missed our marks. A search with twice the effort, from another seed, found a lower form, by over 0.02 J/m², in 0 of 40 bare films that keep their phase. The largest gain was 0.00 J/m², or 0% of their mean surface energy. The records give the forms so found, but a film with no such start may have missed as much. One-shot gaps are wider than self-consistent ones by 10% in TiO2, 32% in CeO2, and within 5% of them in our other compounds that had both."], "members": [{"member": "2 layers", "note": "It keeps its phase only while its symmetry is held.", "r²SCAN+rVV10": 7.48, "one-shot HSE06": 8.22, "HSE06": 8.23}, {"member": "3 layers", "note": "It has left its phase, as it was cut."}, {"member": "4 layers", "note": "It keeps its phase only while its symmetry is held.", "r²SCAN+rVV10": 8.17, "one-shot HSE06": 8.89, "HSE06": 8.92}, {"member": "5 layers", "note": "It keeps its phase only while its symmetry is held.", "r²SCAN+rVV10": 8.09, "one-shot HSE06": 8.81, "HSE06": 8.83}, {"member": "6 layers", "note": "A film that we count as having left this phase is 0.54 J/m² lower in r²SCAN+rVV10. Any faces with which it leaves its phase are passed over, so its faces needn't be those that it has at other thicknesses.", "r²SCAN+rVV10": 8.09, "one-shot HSE06": 8.82, "HSE06": 8.84}, {"member": "7 layers", "note": "A film that we count as having left this phase is 0.51 J/m² lower in r²SCAN+rVV10. Any faces with which it leaves its phase are passed over, so its faces needn't be those that it has at other thicknesses.", "r²SCAN+rVV10": 8.12, "one-shot HSE06": 8.84, "HSE06": 8.87}, {"member": "8 layers", "note": "A film that we count as having left this phase is 0.48 J/m² lower in r²SCAN+rVV10. Any faces with which it leaves its phase are passed over, so its faces needn't be those that it has at other thicknesses.", "r²SCAN+rVV10": 8.13, "one-shot HSE06": 8.85, "HSE06": 8.88}, {"member": "12 layers", "note": "A film that we count as having left this phase is 0.57 J/m² lower in r²SCAN+rVV10. Any faces with which it leaves its phase are passed over, so its faces needn't be those that it has at other thicknesses.", "r²SCAN+rVV10": 8.05, "one-shot HSE06": 8.77}], "agreement": {"margin": 0.05, "all methods": {"on_each_member's_sign": {"agree": 7, "disagree": 0}, "on_each_pair's_order": {"agree": 11, "disagree": 0, "too_close_to_tell": 10}}, "one-shot HSE06 against r²SCAN+rVV10": {"on_each_member's_sign": {"agree": 7, "disagree": 0}, "on_each_pair's_order": {"agree": 11, "disagree": 0, "too_close_to_tell": 10}, "mean_difference": 0.724, "mean_absolute_difference_as_percent_of_the_mean_size": 9.0, "mean_absolute_difference_in_changes_between_members_as_percent_of_their_mean_size": 3.5}, "HSE06 against r²SCAN+rVV10": {"on_each_member's_sign": {"agree": 6, "disagree": 0}, "on_each_pair's_order": {"agree": 7, "disagree": 0, "too_close_to_tell": 8}, "mean_difference": 0.748, "mean_absolute_difference_as_percent_of_the_mean_size": 9.3, "mean_absolute_difference_in_changes_between_members_as_percent_of_their_mean_size": 1.4}}}, {"quantity": "the mean surface stress, in N/m", "methods_and_checks": ["Single points, in VASP unless another code is named, on r²SCAN+rVV10 structures that the learned potential PET-MAD searched, at 0 K with static nuclei. One-shot HSE06 is HSE06's energy and levels on r²SCAN+rVV10's orbitals, without self-consistency. It hasn't been checked against measurements. A search with twice the effort, from another seed, found a lower form, by over 0.02 J/m², in 0 of 40 bare films that keep their phase. The largest gain was 0.00 J/m², or 0% of their mean surface energy. The records give the forms so found, but a film with no such start may have missed as much."], "members": [{"member": "2 layers", "note": "It keeps its phase only while its symmetry is held.", "r²SCAN+rVV10": 2.03}, {"member": "3 layers", "note": "It has left its phase, as it was cut."}, {"member": "4 layers", "note": "It keeps its phase only while its symmetry is held.", "r²SCAN+rVV10": 4.02}, {"member": "5 layers", "note": "It keeps its phase only while its symmetry is held.", "r²SCAN+rVV10": 4.64}, {"member": "6 layers", "note": "A film that we count as having left this phase is 0.54 J/m² lower in r²SCAN+rVV10. Any faces with which it leaves its phase are passed over, so its faces needn't be those that it has at other thicknesses.", "r²SCAN+rVV10": 5.07}, {"member": "7 layers", "note": "A film that we count as having left this phase is 0.51 J/m² lower in r²SCAN+rVV10. Any faces with which it leaves its phase are passed over, so its faces needn't be those that it has at other thicknesses.", "r²SCAN+rVV10": 5.71}, {"member": "8 layers", "note": "A film that we count as having left this phase is 0.48 J/m² lower in r²SCAN+rVV10. Any faces with which it leaves its phase are passed over, so its faces needn't be those that it has at other thicknesses.", "r²SCAN+rVV10": 6.26}, {"member": "12 layers", "note": "A film that we count as having left this phase is 0.57 J/m² lower in r²SCAN+rVV10. Any faces with which it leaves its phase are passed over, so its faces needn't be those that it has at other thicknesses.", "r²SCAN+rVV10": 6.79}]}]}